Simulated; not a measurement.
{"formula": "Sr2IrCu3Ge4", "space_group": "P-4m2", "property": "orbital make-up of the electronic states", "method": {"name": "r²SCAN, with Löwdin's projections of the states", "program": "our DFT code", "known_error": "In our tests on 61 crystals, our DFT code and VASP agreed within 0.05 eV on a centre and 1 point on a share nine times in ten, but another choice of orbitals often changes a share by 10 to 60% of itself, and typically moves a centre by 0.1 eV, or by 0.3 for an early metal's d and 0.7 for a metal's p."}, "notes": ["Our DFT code projects the states on free atoms' orbitals, made orthogonal by Löwdin's method, and our own script averages over energy, so counts and shares are approximate.", "A shell's centre is the mean energy of the middle 80% of its filled states, over all its element's atoms, and its marks are the means around their 10% and 90% points. Its count includes its share of the bonds, so a formally empty shell has one too.", "Energies are from the Fermi level, and states are counted down to −12 eV, or −17 for Ge 4s and Ge 4p. A shell may have gaps between its marks, so its centre is a mean and needn't be a level. Weight in a distant band can pull a mark far out, and the centre too.", "Densities of states are of both spins, and are converged to about 5%, except beside narrow peaks and in dips. Those at the Fermi level are averaged over about 0.1 eV, so beside a steep edge they take in its tail.", "The rest of the states lies in shells that aren't named, such as most elements' outer s, or in no orbital, as between the atoms. Most metals' empty p shells aren't projected on, so their neighbours' counts and shares take in part of that weight.", "The empty d shell of Sr is projected on for the shares, and not for the counts.", "The d shell of Sr is wide enough to take in part of the neighbours' states, so its weight at the Fermi level can be too high.", "These states are calculated without spin–orbit coupling, which would split Ir 5d."], "structure": {"cell": {"a": 4.245, "c": 10.289}, "sites": [["Sr", "2g", 0, 0.5, 0.2526], ["Ir", "1a", 0, 0, 0], ["Cu", "1b", 0.5, 0.5, 0], ["Cu", "2g", 0, 0.5, 0.6292], ["Ge", "1c", 0.5, 0.5, 0.5], ["Ge", "1d", 0, 0, 0.5], ["Ge", "2g", 0, 0.5, 0.8747]], "relaxed_in": "r²SCAN", "starting_structure": "a calculated one from the Alexandria database"}, "values": {"filled_shells": {"Ir 5d": {"electrons_per_atom": 8.2, "centre_eV": -2.97, "lower_mark_eV": -5.1, "upper_mark_eV": -1.0}, "Cu 3d": {"electrons_per_atom": 9.7, "centre_eV": -3.47, "lower_mark_eV": -4.3, "upper_mark_eV": -2.5}, "Ge 4s": {"electrons_per_atom": 1.6, "centre_eV": -8.77, "lower_mark_eV": -10.7, "upper_mark_eV": -3.0}, "Ge 4p": {"electrons_per_atom": 3.3, "centre_eV": -3.2, "lower_mark_eV": -6.0, "upper_mark_eV": -0.7}}, "states_at_the_fermi_level_per_eV_per_atom": 0.42, "mean_states_per_eV_per_atom_in_ranges_from_the_fermi_level": {"−1.5 to 0 eV": 0.45, "−0.3 to 0 eV": 0.39, "0 to 0.3 eV": 0.48, "0 to 1.5 eV": 0.37}, "shares_at_the_fermi_level_percent": {"Ge 4p": 39, "Sr 4d": 19, "Ir 5d": 18, "Cu 3d": 9, "Ge 4s": 5, "the rest": 9}, "states_at_the_fermi_level_per_eV_per_atom_of_its_element": {"Sr 4d": 0.39, "Ir 5d": 0.76, "Cu 3d": 0.13, "Ge 4s": 0.056, "Ge 4p": 0.41}}, "ground_state": {"method": "r²SCAN", "program": "our DFT code", "energy_above_hull_meV_per_atom": 67, "magnetic_order": "none"}, "notes_on_the_results": {"notes": ["Within 1.5 eV of the Fermi level the density of states, per eV and atom and averaged over about 0.1 eV, is highest (0.60) at −1.35 eV. Within 1.5 eV of the Fermi level it is lowest (0.18) at the upper end of that range."]}, "run_times": {"this_property": ["Our DFT code, r²SCAN single point with density of states, 2 runs (10 atoms, 324 k-points, 1,792-point k-mesh for the density of states): 32 to 34 s each on 16 vCPUs (AMD EPYC).", "Of these, the runs added for the analysis of the shells (methods run: r²SCAN) used 9.1 vCPU-minutes.", "Of these, the runs added for the analysis of the Fermi level (methods run: r²SCAN) used 8.5 vCPU-minutes.", "A calculation may also rest on runs that weren't added for it."]}}